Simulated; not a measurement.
{"formula": "LaYCu2O2Te2", "space_group": "P4mm", "property": "Seebeck coefficient against doping and temperature", "of": {"carriers": "electrons"}, "method": {"name": "Boltzmann equation at a constant relaxation time, on r²SCAN's bands with spin–orbit coupling", "program": "The DFT code and BoltzTraP2 26.3.1", "known_error": "In our only tests with gaps over 1 eV in r²SCAN, on three oxides and TiCoSb, whose gaps reach 2.2 eV, it fell short of all 14 measured coefficients, typically by a third. Our checks add no k-points between the lines that a note describes, so a value can occasionally be off by several times what they show, above all where many bands cross near an edge, as in a supercell."}, "notes": ["Each mass is that of one parabolic band with as many electrons and the same conductivity or Seebeck coefficient.", "The values without an axis are for grains of all orientations side by side.", "While one sign of carrier conducts, the coefficient depends on how the relaxation time changes with energy, and not on its length. The second set of values has scattering in proportion to the density of states, which in doped crystals missed measurements by more, nearly always falling short, and sometimes had the wrong sign.", "The highest power factor is sought among the dopings of 10¹⁷ to 10²¹ per cm³ that give the coefficient the carriers' own sign, and leave the Fermi level within 0.5 eV of the gap.", "Doping only moves the Fermi level in the static crystal's bands, which is crude at 10²¹ per cm³. Phonon drag and polarons are left out, and whether the crystal can be so doped or so heated isn't calculated.", "The remaining notes are on the crystal's structure and ground state.", "r²SCAN puts Cu's and Ag's filled d levels too high, so such a compound's gap is typically 0.6 to 1.1 eV too narrow, and can close.", "With spin–orbit coupling a gap in r²SCAN is usually too narrow, so it needn't be nearer the real one than the gap without."], "structure": {"cell": {"a": 4.079, "c": 9.401}, "sites": [["La", "1a", 0, 0, 0], ["Y", "1b", 0.5, 0.5, 0.24], ["Cu", "2c", 0.5, 0, 0.6211], ["O", "2c", 0.5, 0, 0.1323], ["Te", "1a", 0, 0, 0.4416], ["Te", "1b", 0.5, 0.5, 0.7997]], "relaxed_in": "r²SCAN", "starting_structure": "a calculated one from the Open Quantum Materials Database"}, "values": {"net_doping_per_cm3": [1e+18, 1e+19, 1e+20, 1e+21], "seebeck_coefficient_microvolt_per_K": {"300 K": [-558, -360, -166, -44], "600 K": [-635, -437, -242, -84], "900 K": [-684, -489, -294, -123]}, "seebeck_coefficient_with_scattering_by_density_of_states_microvolt_per_K": {"300 K": [-541, -344, -151, -20], "600 K": [-601, -403, -205, -34], "900 K": [-630, -438, -240, -55]}, "seebeck_coefficient_by_axis_microvolt_per_K": {"a": {"300 K": [-578, -380, -185, -54], "600 K": [-664, -465, -270, -100], "900 K": [-711, -520, -323, -144]}, "c": {"300 K": [-548, -350, -156, -30], "600 K": [-615, -417, -221, -62], "900 K": [-660, -462, -266, -95]}}, "conductivity_over_relaxation_time_1e18_per_ohm_m_s": {"300 K": [0.025, 0.25, 2.6, 29], "600 K": [0.027, 0.27, 2.7, 27], "900 K": [0.026, 0.26, 2.6, 24]}, "conductivity_over_relaxation_time_by_axis_1e18_per_ohm_m_s": {"a": {"300 K": [0.013, 0.13, 1.4, 24], "600 K": [0.016, 0.17, 1.7, 23], "900 K": [0.019, 0.19, 1.9, 21]}, "c": {"300 K": [0.05, 0.5, 5.0, 37], "600 K": [0.047, 0.47, 4.6, 34], "900 K": [0.041, 0.41, 4.0, 30]}}, "undoped_seebeck_coefficient_microvolt_per_K": {"600 K": 228, "900 K": 95}, "undoped_seebeck_coefficient_with_scattering_by_density_of_states_microvolt_per_K": {"600 K": 663, "900 K": 311}, "undoped_seebeck_coefficient_by_axis_microvolt_per_K": {"a": {"600 K": 676, "900 K": 388}, "c": {"600 K": -940, "900 K": -722}}, "undoped_conductivity_over_relaxation_time_1e18_per_ohm_m_s": {"600 K": 1.8e-05, "900 K": 0.0023}, "undoped_conductivity_over_relaxation_time_by_axis_1e18_per_ohm_m_s": {"a": {"600 K": 1.9e-05, "900 K": 0.0025}, "c": {"600 K": 1.5e-05, "900 K": 0.0018}}, "undoped_carriers_of_each_sign_per_cm3": {"600 K": 270000000000000.0, "900 K": 3.8e+16}, "fermi_level_above_the_conduction_band_bottom_eV": {"300 K": [-0.11, -0.05, 0.03, 0.24], "600 K": [-0.26, -0.14, -0.01, 0.23], "900 K": [-0.43, -0.25, -0.07, 0.19]}, "conductivity_mass_in_electron_masses": {"300 K": [1.1, 1.1, 1.1, 0.99], "600 K": [1.1, 1.1, 1.0, 1.1], "900 K": [1.1, 1.1, 1.1, 1.2]}, "seebeck_mass_in_electron_masses": {"300 K": [1.6, 1.6, 1.5, 1.5], "600 K": [1.5, 1.5, 1.5, 1.5], "900 K": [1.5, 1.5, 1.5, 1.6]}, "highest_power_factor_over_relaxation_time_1e10_W_per_m_K2_s": {"300 K": 7.3, "600 K": 21, "900 K": 37}, "doping_at_that_power_factor_per_cm3": {"300 K": 1e+20, "600 K": 5e+20, "900 K": 8e+20}, "seebeck_coefficient_at_that_power_factor_microvolt_per_K": {"300 K": -154, "600 K": -122, "900 K": -140}, "gap_of_these_bands_eV": 1.31}, "ground_state": {"method": "r²SCAN", "program": "dft", "energy_above_hull_meV_per_atom": 38, "magnetic_order": "none"}, "notes_on_the_results": {"notes": ["The bands have a gap of 1.31 eV, against a gap of 1.50 eV without spin–orbit coupling. r²SCAN puts empty f bands too low and filled ones too high, so these results would be unreliable if the narrow f bands of La lay near a band edge, which this calculation doesn't tell.", "Within 0.3 eV of their bottom, the conduction bands have minima at M (one valley) and at Γ (one valley, 0.16 eV higher). Valleys with a barrier of under 15 meV between them count as one. Where two bands cross, the interpolation can make the crossing look like a valley.", "The sums count the calculated bands' states within 1.2 eV of the band edges, with BoltzTraP2's limit on the Fermi function's argument (fd._FD_XMAX) set to 60. For the second set, our script finds the mean squared velocity at each energy in bins of 0.005 meV, on up to eight randomly shifted k-meshes.", "BoltzTraP2 interpolated the bands from 756 k-points that symmetry leaves distinct, and misses further points near the edges by about 1 meV. The crystal's lattice planes lie up to 9.4 Å apart, so each k-point near a band edge was put on a line of 16 across the zone, at right angles to those planes. As a check, the sums were repeated with lines of half as many, and with a Fourier series that is smoother from one line to the next, each time with other random shifts. That changes the given tables of Seebeck coefficients and conductivities by 1% or less, with a coefficient's size taken as at least 86 μV/K and at most 500.", "The undoped values hang on the gap, and the coefficient above all on the assumption that electrons and holes have the same relaxation time. At 600 and 900 K they hold only for a perfect crystal, since a real one's defects can outnumber so few carriers. At 300 K so few carriers cross the gap that they aren't given."]}, "run_times": {"this_property": ["r²SCAN+SOC single point with band energies, 3 runs (8 atoms, 64 k-points): from 12 s (bands at 67 k-points) to 31 s (bands at 107 k-points) on 16 vCPUs, summing to 71 s.", "r²SCAN+SOC single point with band energies, 3 runs (8 atoms, 64 k-points): from 5.0 min (bands at 194 k-points) to 6.9 min (bands at 193 k-points) on 4 vCPUs (Intel Xeon), summing to 19 min.", "BoltzTraP2, band interpolation and Boltzmann transport, 3 runs (8 atoms, 14 bands): from 19 s to 27 s (both of those: 756 irreducible k-points) on 4 vCPUs (AMD EPYC), summing to 70 s.", "BoltzTraP2, band interpolation and search for valleys (8 atoms, 14 bands, 182 irreducible k-points): 3 s on 4 vCPUs (AMD EPYC).", "Together these used 99 vCPU-minutes."]}}